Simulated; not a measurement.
{"property": "capture of carriers at a defect's level", "host": "Hf₀.₅Zr₀.₅O₂ in hafnia's polar orthorhombic form, with Hf and Zr in alternate (001) planes", "formula": "HfZrO4", "space_group": "Pc", "defect": "W on a site of Hf next to a vacancy of Hf", "symbol": "W_Hf–v_Hf", "level": "(0/-1)", "method": "Every value is calculated by DFT, and not measured, in our plane-wave PAW DFT code. Each is under its method's name: the screened hybrid HSE06; DD-r²SCAN, which is r²SCAN with a share of 1/ε∞ = 0.205 of unscreened exact exchange; the middle-range hybrid HISS; or plain r²SCAN, whose gap is too narrow. The cell has 144 sites, on r²SCAN's lattice, with one mean-value k-point and smooth cutoffs centred on 510 eV (HSE06 and HISS) and 540 eV (DD-r²SCAN and r²SCAN). Each charge's start came from a search of many sites, shapes and spins in r²SCAN and HSE06, on an earlier build. HSE06 relaxed those starts. To find two states that a downhill path joins, one charge's structure is then given the other charge and relaxed. Each method relaxed both states at those spins, and followed each along the line through the minima, with closed shells kept unpolarised. Lower electronic states were searched for at both minima's structures, and not at the other points. The points take a looser SCF tolerance than the default, which moved a test's energy by under 0.2 meV. Where the carrier leaves its orbital on the defect, the difference of the two curves is extended as a straight line. Levels have Kumagai and Oba's correction (Phys. Rev. B 89, 195205), and count from that method's own band edges. The ions beyond the cell are added, as a second vibration that a point charge displaces, to the relaxation energies, Huang–Rhys factors, light, barriers and cross-sections. Cross-sections follow Alkauskas, Yan and Van de Walle (Phys. Rev. B 90, 075202), on each method's anharmonic curves. All take HSE06's electron–phonon coupling with the bands within 26 meV of the edge, uncorrected for the cell's charge, and a point charge's Sommerfeld factor at HSE06's harmonic mean mass. That analysis is by our own code. There is no spin–orbit coupling, dispersion term, vibrational entropy or narrowing of the gap by vibrations.", "lab_check": {"result": "This kind missed most of the marks that were set before it was compared with measurements. Only its levels passed. The figures are HSE06's, mostly for Si, Ge and GaN, and no gate oxide or silicon nitride was checked.", "levels": "Passed in HSE06 and DD-r²SCAN, and missed in the other two. 55 of 57 were found, and missed by 0.13 eV on average (10% of the gap), and by up to 0.67. DD-r²SCAN's missed by 0.13, HISS's by 0.18 and r²SCAN's by 0.28. Differences within a host missed by 0.14 eV, which is 90% of their mean size, though those over 0.2 eV had the right sign in 93% of pairs. The only three in oxides (Ga₂O₃ and ZnO) were all about 0.4 eV too shallow (34 to 71% of their depth). HSE06's gaps of GaN and AlN are 8% too narrow, and the other hybrids' 5 to 16% too wide. Oxides' gaps may be further off.", "relaxation_energies": "Missed. 20 were too large by 0.17 eV on average (53% of the measured mean), as an offset and not a factor, and the other hybrids' were larger still. In GaN about 0.07 eV of that comes from how the measured ones are defined. Changes within a host were good to 28%, and those over 0.1 eV had the right sign in 96% of pairs. Ten phonon energies were 37% too low, largely as they leave out the ions beyond the cell.", "light": "Missed. All 16 energies were too low, by 0.45 eV on average (17%; DD-r²SCAN's missed by 12% and HISS's by 11%) and by up to 1.3 in ZnO, though changes over 0.2 eV within a host all had the right sign. Ten widths in GaN were within 11% on average, but their order was unreliable.", "cross_sections": "Missed badly. 30 of 44 got a value. The 16 that release under three times their relaxation energy were off by a median factor of 10, and by up to 10⁵. The other 14 were off by a median factor of about 6,000, and by up to 10¹⁰ or more, nearly all too low, as were all 7 at attractive centres.", "barriers": "Missed. The cross-sections' own had a value for only 11, which missed by 0.02 eV on average, or as much as their size. Of the 16 classical barriers on the curves, 8 were under 0.1 eV, and the rest were 0.12 to 2.3 eV. So a high barrier or a small cross-section here doesn't show that the real capture is slow."}, "known_error": "A random sample, of 69 levels of 25 defects, was repeated in HSE06 in a cell about twice as large, at one k-point. In gaps over 2 eV the levels moved by 0.3% of the gap on average, the relaxation energies by 1.5% of their mean and the barriers by 5% of theirs. In narrower gaps those were 1.3%, 7% and 27%, the last mostly in a few cases. Cross-sections typically moved under twofold, but at worst by over 10⁵ (in Ge). By the later, fuller set of those repeats, about one in nine distances between the minima, and one in seven Huang–Rhys factors, moved by 10% or more. Searching 26 crossings in all coordinates changed their barriers by about 20% of their mean, and lowered 5 by over 0.1 eV. In a small cell, VASP's HSE06 repeated 172 sums of the two relaxation energies to 0.3% of their mean in the wider gaps, and to 0.5% in the narrower. In one more it ended in another electronic state, and was 55% higher. A barrier that rests on an extended curve is rough. Searching 61 defects again, with three times the random moves, found a lower state at 7 of their 183 stable charges (4%).", "definitions": "Q is the mass-weighted distance along the straight line from the higher charge's minimum (x = 0) to the lower's (x = 1). A charge's relaxation energy is its energy at the other's structure above its own minimum. Its phonon energy is from the cell's curvature along Q about that minimum, and its Huang–Rhys factor counts the phonons in its relaxation. A barrier on the curves is the least classical energy at which the two states meet, with the carrier at its band's edge. Tunnelling or a crossing off the line can make a real activation energy far lower, and a repulsive centre's field adds to it. Marcus's is (released − λ)²/4λ, for the mean relaxation energy λ, where the two are within twofold. A capture is inverted if it releases more than the final charge's relaxation energy. Light's energies are vertical ones, between the level and that band's edge. They're given where they lie in the gap and both charges keep the carrier on the defect, and don't show that it glows. A width is at half height, for a Gaussian. It takes one vibration along the line for all those in the cell, and so is narrower than they would give wherever soft and stiff ones both take part. A cross-section is for direct capture by many phonons alone, into one final structure, and is the coefficient over √(3kT/m), with the density-of-states mass. It leaves out capture through excited or hydrogen-like states, other vibrations, Auger capture and light, so a real one can be far larger. The carrier is taken to be in its band, though many oxides trap holes by themselves. A host's atom between the sites, with an empty site beside it, has sometimes just swung aside by about 1 Å, with its bonds whole. A small v is a vacancy.", "notes_with_values_in_HSE06_unless_they_name_another_method": ["In this host HSE06 traps a hole with no defect, about 0.35 eV from its band's edge. So a defect binds one only by as much as its level is deeper than that.", "Some of these results are doubtful; see the notes after them."], "band_gap_eV": {"HSE06": 5.62, "DD-r²SCAN": 6.33, "HISS": 6.49, "r²SCAN": 4.47}, "level_above_valence_band_eV": {"HSE06": 3.65, "DD-r²SCAN": 3.93, "HISS": 4.03, "r²SCAN": 3.03}, "distance_between_the_minima_u½Å": {"HSE06": 1.75, "DD-r²SCAN": 1.74, "HISS": 1.74, "r²SCAN": 1.64}, "longest_move_of_an_atom_Å": {"HSE06": 0.14, "DD-r²SCAN": 0.14, "HISS": 0.14, "r²SCAN": 0.14}, "part_of_each_relaxation_energy_from_ions_beyond_the_cell_eV": 0.29, "states": [{"charge": 0, "net_spin_μB": 0, "structure_in_HSE06": "One W lies on a 7-fold site of Hf, with 7 O at 1.86 to 2.16 Å. A 7-fold site of Hf is empty, 3.45 Å from the W. Of the host's other atoms, these have drawn together: O–O from 2.72 to 1.45 Å. Of the host's other atoms, these have drawn apart: Hf–O from 2.14 to 3.23 Å.", "relaxation_energy_eV": {"HSE06": 0.97, "DD-r²SCAN": 1.0, "HISS": 1.06, "r²SCAN": 0.88}, "phonon_energy_meV": {"HSE06": 44, "DD-r²SCAN": 46, "HISS": 48, "r²SCAN": 44}, "Huang_Rhys_factor": {"HSE06": 19.0, "DD-r²SCAN": 19.0, "HISS": 20.0, "r²SCAN": 17.0}}, {"charge": -1, "net_spin_μB": 1, "structure_in_HSE06": "One W lies on a 7-fold site of Hf, with 7 O at 1.96 to 2.18 Å. A 7-fold site of Hf is empty, 3.48 Å from the W. Of the host's other atoms, these have drawn together: O–O from 2.72 to 1.45 Å. Of the host's other atoms, these have drawn apart: Hf–O from 2.14 to 3.23 Å.", "relaxation_energy_eV": {"HSE06": 0.99, "DD-r²SCAN": 1.02, "HISS": 1.09, "r²SCAN": 0.88}, "phonon_energy_meV": {"HSE06": 44, "DD-r²SCAN": 45, "HISS": 47, "r²SCAN": 43}, "Huang_Rhys_factor": {"HSE06": 20.0, "DD-r²SCAN": 20.0, "HISS": 21.0, "r²SCAN": 17.0}}], "electron_capture": {"reaction": "W_Hf–v_Hf(0) + e⁻ → W_Hf–v_Hf(-1)", "centre": "neutral", "energy_released_eV": {"HSE06": 1.97, "DD-r²SCAN": 2.4, "HISS": 2.47, "r²SCAN": 1.44}, "barrier_rests_on_an_extended_curve_in": "HSE06, DD-r²SCAN and HISS", "Marcus's_barrier_eV": {"HSE06": 0.25, "DD-r²SCAN": 0.48, "HISS": 0.45, "r²SCAN": 0.09}, "emitted_light_eV": {"HSE06": 0.98, "DD-r²SCAN": 1.38, "HISS": 1.38, "r²SCAN": 0.57}, "its_width_at_0_K_eV": {"HSE06": 0.55, "DD-r²SCAN": 0.56, "HISS": 0.59}, "absorbed_light_that_frees_the_carrier_eV": {"HSE06": 2.94, "DD-r²SCAN": 3.4, "HISS": 3.53, "r²SCAN": 2.32}, "direct_multiphonon_cross_section_at_300_K_cm²": {"HSE06": 3.7e-18, "DD-r²SCAN": 4.2e-20, "HISS": 8.2e-20, "r²SCAN": 9.1e-17}, "its_range_among_the_hybrids_in_decades": 1.9, "in_HSE06": {"coupling_eV_per_u½Å": 0.0097, "coupling_taken_at": "W_Hf–v_Hf(-1)", "Sommerfeld_factor_at_300_K": 1.0, "coefficient_at_300_K_cm³_per_s": 3.2e-11, "cross_section_cm²": {"150 K": 2.3e-18, "450 K": 7.7e-18}, "its_activation_energy_near_300_K_eV": 0.04}}, "hole_capture": {"reaction": "W_Hf–v_Hf(-1) + h⁺ → W_Hf–v_Hf(0)", "centre": "attractive", "energy_released_eV": {"HSE06": 3.65, "DD-r²SCAN": 3.93, "HISS": 4.03, "r²SCAN": 3.03}, "barrier_on_the_curves_eV": {"DD-r²SCAN": "over 2.5"}, "Marcus's_barrier_eV": {"HSE06": 1.81, "DD-r²SCAN": 2.11, "HISS": 2.03, "r²SCAN": 1.32}, "emitted_light_eV": {"HSE06": 2.68, "DD-r²SCAN": 2.93, "HISS": 2.97, "r²SCAN": 2.15}, "its_width_at_0_K_eV": {"HSE06": 0.54, "DD-r²SCAN": 0.55, "HISS": 0.56, "r²SCAN": 0.51}, "absorbed_light_that_frees_the_carrier_eV": {"HSE06": 4.64, "DD-r²SCAN": 4.95, "HISS": 5.12, "r²SCAN": 3.9}, "doubts_on_the_cross_section": "In HSE06 the capture releases over three times its relaxation energy, where one vibration gives far too little, and other routes usually take over. An attractive centre often captures much faster through its hydrogen-like states.", "direct_multiphonon_cross_section_at_300_K_cm²": {"HSE06": "under 1e-24", "DD-r²SCAN": "under 1e-24", "HISS": "under 1e-24", "r²SCAN": "under 1e-24"}, "in_HSE06": {"coupling_eV_per_u½Å": 0.015, "coupling_taken_at": "W_Hf–v_Hf(0)", "Sommerfeld_factor_at_300_K": 9.0}}, "agreement_between_methods": {"the_level_lies": {"in the gap's upper half": "HSE06, DD-r²SCAN, HISS and r²SCAN"}, "the_lower_barrier_on_the_curves_is": {"the electron's": "HSE06, DD-r²SCAN, HISS and r²SCAN"}, "the_electron's_capture_is": {"inverted": "HSE06, DD-r²SCAN, HISS and r²SCAN"}, "the_hole's_capture_is": {"inverted": "HSE06, DD-r²SCAN, HISS and r²SCAN"}, "range_of_λ_among_the_hybrids_as_percent_of_its_mean": 9}, "atoms_in_HSE06": {"orbital_that_takes_the_carrier": "By Löwdin's projections at x = 0.5 and one k-point, which can make like atoms differ, it has 66% on W1 (mostly d) and 6% on O3 (mostly p), and 1% on the half of the atoms that is furthest from the defect.", "bonds_and_near_distances_that_change_most_Å_from_0_to_-1": ["Zr3–O3 2.377 → 2.216", "Zr2–O2 2.338 → 2.201", "O3–W1 1.868 → 1.993", "O2–O4 2.545 → 2.661", "Hf1–O3 2.277 → 2.162", "O2–W1 1.855 → 1.955", "O2–O7 3.483 → 3.565", "O2–Zr1 2.211 → 2.136", "O2–O1 3.898 → 3.953"], "shortest_distances_between_a_vacancy's_neighbours_Å": ["O–O 1.45 → 1.45 (2.72 in the perfect crystal)", "O–O 2.54 → 2.66 (2.53 in the perfect crystal)", "O–O 2.74 → 2.73 (2.53 in the perfect crystal)", "O–O 2.82 → 2.80 (2.53 in the perfect crystal)", "O–O 2.90 → 2.89 (2.54 in the perfect crystal)", "O–O 2.98 → 2.95 (2.66 in the perfect crystal)"], "columns": "atom | place at x = 0, in Å from the defect's middle | move to x = 1, in Å | moments at x = 0 and 1, in μB | Bader charges likewise", "nearest_atoms": ["W1 | 1.29 -1.14 -0.02 | 0.03 -0.02 0.02 | 0.00 0.75 | 3.22 2.89", "O1 | -1.26 2.59 -0.85 | 0.00 0.01 0.00 | 0.00 0.00 | -0.64 -0.65", "O2 | 0.14 -0.40 1.23 | -0.04 -0.01 0.10 | 0.00 0.04 | -1.18 -1.25", "O3 | 0.57 -2.79 -0.51 | -0.08 -0.07 -0.09 | 0.00 0.04 | -1.23 -1.31", "O4 | 0.04 -0.50 -1.31 | 0.00 0.02 -0.02 | 0.00 0.02 | -1.23 -1.26", "O5 | 2.32 0.15 -1.17 | 0.04 0.01 -0.02 | 0.00 0.02 | -1.30 -1.32", "O6 | 3.02 -2.12 -0.64 | -0.01 -0.05 -0.06 | 0.00 0.02 | -1.33 -1.33", "O7 | 0.17 2.36 -0.89 | 0.00 0.01 0.00 | 0.00 0.00 | -0.80 -0.80", "O8 | 1.86 -2.23 1.72 | 0.01 -0.01 -0.01 | 0.00 0.01 | -1.32 -1.33", "O9 | 2.58 0.07 1.22 | -0.01 0.05 0.03 | 0.00 0.02 | -1.34 -1.35", "O10 | -2.79 0.08 1.35 | -0.01 0.01 -0.01 | 0.00 0.00 | -1.29 -1.30", "O11 | -0.76 2.07 2.25 | -0.01 0.02 -0.01 | 0.00 0.00 | -1.27 -1.27", "O12 | -3.01 -0.03 -1.38 | 0.00 0.01 0.00 | 0.00 0.00 | -1.31 -1.31", "Zr1 | 0.97 1.16 2.56 | -0.02 -0.03 -0.02 | 0.00 0.01 | 2.73 2.72", "Zr2 | -1.66 -1.16 2.51 | 0.03 0.02 -0.02 | 0.00 0.01 | 2.74 2.73", "Zr3 | 1.03 -3.91 -2.55 | -0.02 0.03 0.05 | 0.00 0.01 | 2.73 2.73", "Hf1 | -1.32 -3.90 0.10 | 0.03 0.02 -0.03 | 0.00 0.01 | 2.77 2.77"]}, "curves_in_HSE06": {"columns": "x | Q in u½Å | the cell's energy in eV above its own minimum, of W_Hf–v_Hf(0) | of W_Hf–v_Hf(-1). Brackets mark a point that the curve leaves out, as one charge's electrons are changing their state there or before it, and a dash one that wasn't obtained.", "points": ["-1.76 | -3.09 | 2.619 | –", "-1.32 | -2.32 | 1.416 | –", "-0.89 | -1.56 | 0.614 | (2.468)", "-0.44 | -0.78 | 0.148 | 1.474", "0.00 | 0.00 | 0.000 | 0.707", "0.25 | 0.44 | 0.044 | 0.397", "0.50 | 0.88 | 0.176 | 0.176", "0.75 | 1.32 | 0.391 | 0.044", "1.00 | 1.75 | 0.687 | 0.000", "1.45 | 2.54 | 1.412 | 0.140", "1.92 | 3.37 | 2.462 | 0.604", "2.40 | 4.20 | 3.811 | 1.409", "2.88 | 5.06 | 5.524 | 2.614"]}, "host_crystal": {"primitive_cell_Å": ["0.0000 5.0511 0.0000", "-0.0077 0.0000 5.0781", "5.2654 0.0000 -0.0080"], "supercell_matrix": [[-2, 1, -1], [1, -2, -1], [-1, -2, 1]], "nearest_image_Å": 12.5, "means_over_directions_in_r²SCAN": {"optical_permittivity": 4.88, "static_permittivity": 23.6, "mean_longitudinal_optical_phonon_meV": 83}, "masses_of_one_band_and_valley_in_HSE06": {"electron": {"density_of_states": 1.8, "harmonic_mean": 1.8}, "hole": {"density_of_states": 2.5, "harmonic_mean": 1.7}}}, "notes_on_the_results": {"notes_with_values_in_HSE06_unless_they_name_another_method": ["W_Hf–v_Hf(0) is never the lowest charge (a negative U), by at least 0.01 eV: +1 and -2 are equal at 1.65 eV from the valence band's edge.", "This W_Hf–v_Hf(-1) lies 1.83 eV above the lowest that was found at that charge, and so is metastable. The level between the two charges' lowest states is at 1.82 eV from the valence band's edge.", "W_Hf–v_Hf(-1) is never the lowest charge (a negative U), by at least 0.18 eV: +1 and -2 are equal at 1.65 eV from the valence band's edge."]}, "run_times": ["HSE06 relaxation and search for lower electronic states in our DFT code, 4 runs (143 atoms): 29 to 45 s each on one H100.", "HSE06 in our DFT code: both charges' relaxations, the points of both curves, and the searches for lower electronic states (143 atoms): 307 s on one H100.", "HSE06 relaxation of the perfect supercell, and band edges in the primitive cell, in our DFT code (144 atoms): 24 s on one H200.", "HSE06 electron–phonon couplings with the band edges in our DFT code (143 atoms): 158 s on one H100.", "DD-r²SCAN in our DFT code: both charges' relaxations, the points of both curves, and the searches for lower electronic states (143 atoms): 273 s on one H100.", "DD-r²SCAN relaxation of the perfect supercell, and band edges in the primitive cell, in our DFT code (144 atoms): 24 s on one H200.", "HISS in our DFT code: both charges' relaxations, the points of both curves, and the searches for lower electronic states (143 atoms): 345 s on one H100.", "HISS relaxation of the perfect supercell, and band edges in the primitive cell, in our DFT code (144 atoms): 34 s on one H200.", "r²SCAN in our DFT code: both charges' relaxations, the points of both curves, and the searches for lower electronic states (143 atoms): 1,253 s on 32 vCPUs (AMD EPYC 9755).", "r²SCAN relaxation of the perfect supercell, and band edges in the primitive cell, in our DFT code (144 atoms): 17 s on 32 vCPUs (AMD EPYC)."]}